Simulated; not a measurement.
{"formula": "AgWO4", "space_group": "P2/c", "property": "effective masses", "method": {"name": "r²SCAN without spin–orbit coupling or phonons, as the bare bands' conductivity masses, averaged over each edge's carriers at 300 K", "program": "The DFT code and BoltzTraP2 26.3.1", "known_error": "We have no test on magnets, whose masses depend strongly on the functional."}, "notes": ["A carrier's mass is the harmonic mean over directions.", "The distance to the next band is the least at one k-point, among the states within 0.1 eV of the edge.", "Spin–orbit coupling on its heavy atoms can change the masses markedly.", "The moments are held in their order, which a real crystal may have lost at 300 K. Another order, even of nearly the same energy, can halve or double a heavy mass.", "The remaining notes are on the crystal's structure and ground state.", "r²SCAN can choose the wrong magnetic order, or give one to a crystal that really has none."], "caution": "Some of these results are doubtful; see the notes after them.", "values": {"electron_mass_mₑ": 2.8, "electron_masses_by_direction_mₑ": {"at 6° from the normal to the ab plane": 1.7, "at 6° from a": 3.3, "along b": 5.8}, "electron_density_of_states_mass_mₑ": 2.9, "effective_density_of_conduction_states_at_300_K_per_cm3": 1.2e+20, "distance_to_the_next_conduction_band_of_its_spin_eV": 0.0, "hole_mass_mₑ": 2.2, "hole_masses_by_direction_mₑ": {"at 9° from the normal to the bc plane": 1.2, "along b": 2.9, "at 9° from c": 5.1}, "hole_density_of_states_mass_mₑ": 5.8, "effective_density_of_valence_states_at_300_K_per_cm3": 3.5e+20, "distance_to_the_next_valence_band_of_its_spin_eV": 0.0}, "structure": {"cell": {"a": 4.969, "b": 6.103, "c": 4.991, "beta": 93.4}, "sites": [["Ag", "2e", 0, 0.1812, 0.25], ["W", "2f", 0.5, 0.6685, 0.25], ["O", "4g", 0.2573, 0.1446, 0.5952], ["O", "4g", 0.2978, 0.4045, 0.0483]], "relaxed_in": "r²SCAN", "starting_structure": "a calculated one from the Open Quantum Materials Database"}, "ground_state": {"method": "r²SCAN", "program": "dft", "energy_above_hull_meV_per_atom": 44, "magnetic_order": "antiferromagnetic"}, "notes_on_the_results": {"notes": ["The gap of these bands, 0.21 eV, is well under HSE06's, 1.32, so their edges may be other states than the real ones, or have other shapes.", "The magnetic cell is twice as large as the crystal's primitive cell. That folds the bands, so the next band can be the same one, brought from another wavevector.", "The remaining notes are on the crystal's structure and ground state.", "Without a U, the gap in r²SCAN of a compound with moments on an open d shell can be several times too narrow."]}, "run_times": {"this_property": ["r²SCAN single point with band energies, 7 runs (24 atoms, 300 k-points, spin-polarised): from 39 s (bands at 1 k-point) to 88 s (bands at 320 k-points) on 16 vCPUs (AMD EPYC), summing to 6.9 min.", "BoltzTraP2, band interpolation and Boltzmann transport (24 atoms, 12 bands, 652 irreducible k-points): 33 s on 4 vCPUs (AMD EPYC).", "Together these used 1.9 vCPU-hours."]}}